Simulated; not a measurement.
{"formula": "CoTaTe2", "space_group": "P3m1", "property": "orbital make-up of the electronic states", "method": {"name": "r²SCAN+rVV10, with Löwdin's projections of the states", "program": "our DFT code", "known_error": "In our tests on 61 crystals, our DFT code and VASP agreed within 0.05 eV on a centre and 1 point on a share nine times in ten, but another choice of orbitals often changes a share by 10 to 60% of itself, and typically moves a centre by 0.1 eV, or by 0.3 for an early metal's d and 0.7 for a metal's p."}, "notes": ["Our DFT code projects the states on free atoms' orbitals, made orthogonal by Löwdin's method, and our own script averages over energy, so counts and shares are approximate.", "A shell's centre is the mean energy of the middle 80% of its filled states, over all its element's atoms, and its marks are the means around their 10% and 90% points. Its count includes its share of the bonds, so a formally empty shell has one too.", "Energies are from the valence-band top, and states are counted down to −12 eV, or −17 for Ta 5d, Te 5s and Te 5p. A shell may have gaps between its marks, so its centre is a mean and needn't be a level. Weight in a distant band can pull a mark far out, and the centre too.", "The shares of the highest filled and the lowest empty state are means over any states that are degenerate with them. Those within 0.3 eV can differ, since a flatter band nearby can outweigh that state.", "The rest of the states lies in shells that aren't named, such as most elements' outer s, or in no orbital, as between the atoms. Most metals' empty p shells aren't projected on, so their neighbours' counts and shares take in part of that weight.", "These states are calculated without spin–orbit coupling, which would split Ta 5d and Te 5p.", "The remaining notes are on the crystal's structure and ground state.", "Without spin–orbit coupling, a narrow gap in r²SCAN+rVV10 of a compound of Sb, Te, Hg or Tl can be too wide as well as too narrow.", "With spin–orbit coupling a gap in r²SCAN+rVV10 is usually too narrow, so it needn't be nearer the real one than the gap without."], "values": {"filled_shells": {"Co 3d": {"electrons_per_atom": 8.0, "centre_eV": -2.02, "lower_mark_eV": -4.0, "upper_mark_eV": -0.8}, "Ta 5d": {"electrons_per_atom": 4.0, "centre_eV": -2.91, "lower_mark_eV": -6.9, "upper_mark_eV": -0.9}, "Te 5s": {"electrons_per_atom": 1.8, "centre_eV": -11.75, "lower_mark_eV": -12.6, "upper_mark_eV": -7.2}, "Te 5p": {"electrons_per_atom": 4.3, "centre_eV": -3.51, "lower_mark_eV": -5.6, "upper_mark_eV": -1.1}}, "shares_within_0.3_eV_of_the_valence_band_top_percent": {"Co 3d": 35, "Te 5p": 32, "Ta 5d": 29, "Te 5s": 1, "the rest": 4}, "shares_within_0.3_eV_of_the_conduction_band_bottom_percent": {"Ta 5d": 49, "Co 3d": 29, "Te 5p": 16, "Te 5s": 1, "the rest": 5}, "shares_of_the_highest_filled_state_percent": {"Ta 5d": 55, "Te 5p": 24, "Co 3d": 17, "the rest": 3}, "shares_of_the_lowest_empty_state_percent": {"Ta 5d": 48, "Co 3d": 28, "Te 5p": 16, "Te 5s": 3, "the rest": 6}}, "structure": {"cell": {"a": 3.975, "c": 6.916}, "sites": [["Co", "1a", 0, 0, 0], ["Ta", "1b", "1/3", "2/3", 0.1212], ["Te", "1a", 0, 0, 0.364], ["Te", "1c", "2/3", "1/3", 0.831]], "relaxed_in": "r²SCAN+rVV10", "starting_structure": "a calculated one from the Alexandria database"}, "ground_state": {"method": "r²SCAN+rVV10", "program": "our DFT code", "energy_above_hull_meV_per_atom": 0, "magnetic_order": "none"}, "run_times": {"this_property": ["Our DFT code, r²SCAN+rVV10 single point with density of states (4 atoms, 405 k-points, 2,048-point k-mesh for the density of states): 36 s on 4 vCPUs (AMD EPYC)."]}}